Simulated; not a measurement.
{"formula": "Mg5Ga4Sn", "space_group": "P4/mmm", "property": "optical response and colour of a metal", "method": {"name": "r²SCAN", "program": "dft", "known_error": "In our tests on 21 metals, its reflectance near 633 nm missed the measured one by 4 percentage points in the median, but by 19 to 28 in copper, TiN and AuAl₂, and in an earlier test by 38 in VN."}, "notes": ["The spectrum is that of independent particles, without local fields or spin–orbit coupling. The free electrons' damping isn't calculated, but taken as 0.1 eV. The transitions between bands are smeared by 0.1 eV, and their lifetimes, which would smooth peaks and dips, are left out.", "A reflectance is a flat surface's at normal incidence, and the colour is that of its mirror reflection in daylight. They and ε are means over polarisations. The film is free-standing and has that mean ε, and the sunlight is AM1.5G. The sphere is far smaller than the wavelength, and a value for a range is a mean over photon energy. The dip is the lowest clear local minimum from 390 to 750 nm, and its place is only rough.", "The lowest plasmon is taken as the first energy at which ε₁ rises through zero with an ε₂ under 2, or under 5 if that zero is sharp. The strongest peak of energy loss can lie far higher. Over 8 eV ε₁ often grazes zero, so the plasmon can be many eV wide, and another zero could have counted. Its energy hasn't been tested against measurement."], "caution": "The crystal's structure or ground state is in some doubt; see the notes after the results.", "values": {"unscreened_plasma_energy_of_free_electrons_eV": 9.47, "least_unscreened_plasma_energy_over_polarisations_eV": 7.9, "polarisation_of_plasmon_and_onset": "across c", "lowest_plasmon_eV": 13.09, "interband_onset_eV": null, "reflectance_percent": {"450 nm": 79, "550 nm": 69, "633 nm": 83, "650 nm": 83}, "permittivity_at_633_nm": {"ε1": -22, "ε2": 18}, "dip_in_reflectance": {"wavelength_nm": 510, "reflectance_percent": 65}, "interband_ε2": {"0.5 eV": 58, "0.75 eV": 25, "1 eV": 42, "1.25 eV": 14, "1.5 eV": 7.0, "2 eV": 15, "3 eV": 8.5, "5 eV": 2.0}, "plasmonic_quality_−ε1/ε2_at_633_nm": 1.2, "colour_CIELAB": {"L*": 88, "a*": 10, "b*": -4, "C*": 11}, "sunlight_absorbed_by_an_opaque_piece_percent": 16, "daylight_through_a_10_nm_film_percent": 21, "width_of_hyperbolic_range_eV": 0.0, "absorption_of_a_small_sphere_in_water_um2_per_um3": {"400 to 700 nm": 9.2, "700 to 1350 nm": 1.9}, "mean_interband_ε2_from_800_to_2500_nm": 27}, "structure": {"cell": {"a": 3.109, "c": 20.208}, "sites": [["Mg", "1a", 0, 0, 0], ["Mg", "2g", 0, 0, 0.1936], ["Mg", "2g", 0, 0, 0.3843], ["Ga", "2h", 0.5, 0.5, 0.0966], ["Ga", "2h", 0.5, 0.5, 0.2902], ["Sn", "1d", 0.5, 0.5, 0.5]], "relaxed_in": "r²SCAN", "starting_structure": "a calculated one from the Alexandria database"}, "ground_state": {"method": "r²SCAN", "program": "dft", "energy_above_hull_meV_per_atom": 84, "magnetic_order": "none"}, "notes_on_the_results": {"notes": ["The free electrons' plasma energy is 9.47 eV (10.2 across c and 7.9 along c). The plasmon is given for light polarised across c, where the crystal conducts best. With the transitions between bands, the lowest plasmon lies at 13.09 eV, where that polarisation's ε₁ rises through zero and ε₂, with the free electrons' part, is 0.08.", "Up to 8 eV, the mean ε₂ of the transitions between bands has local peaks of 56 at 0.9 eV, 20 at 2.5 eV and 12 at 3.3 eV. For light polarised across c, the ε₂ of the transitions between bands is already over 1 at 0.3 eV, the lowest energy that is looked at, so no onset is given. A clear window, in which it stays under 1 just above the plasmon, is looked for only where the plasmon lies under 5 eV.", "At 633 nm, by axis, ε is −23 + 7.9i across c and −21 + 39i along c. Depending on the polarisation, it reflects 88% across c and 74% along c, a contrast of 14 points.", "Between 0.5 and 5 eV, a small sphere of it in water absorbs with its most prominent peak at 1.67 eV, where its cross-section for each volume is 12 μm² per μm³ and ε is −3.4 + 5.4i for the polarisation that absorbs most. By 5 eV that cross-section has risen further, to 60. The sphere's plasmon needs ε₁ near −3.5 and a small ε₂.", "From 1.70 eV to 1.86 eV, ε₁ is negative for one polarisation and positive for another, and that is the widest of several such stretches. But to count as hyperbolic it has to be larger in size than ε₂ in both, and no such range is 0.05 eV wide. Within that stretch it comes nearest at 1.76 eV, where ε is −33 + 7.7i across c and 11 + 17i along c.", "The remaining notes are on the crystal's structure and ground state.", "The crystal's relaxation moved far from the starting structure."]}, "run_times": {"this_property": ["r²SCAN single point with independent-particle optics (10 atoms, 392 k-points, 119 bands, k·p interpolation between the k-points): 2.9 min on 4 vCPUs (AMD EPYC)."]}}